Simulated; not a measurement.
{"formula": "Co5Pt7", "space_group": "Cm", "property": "magnetic moments under pressure", "method": {"name": "r²SCAN, from cells of slightly less and more volume with the shape and atoms relaxed, at 0 K", "program": "dft", "known_error": "In our tests of r²SCAN on three strongly magnetic metals, the net moment's fall with pressure was within 12% of the measured one in two of them, but three times too small in YFe₂, and in 29 crystals whose d ln m/d ln V was 1 or more, another meta-GGA found no magnetic order in half, and typically differed by a factor of two in the rest."}, "notes": ["The values leave out spin–orbit coupling.", "The remaining notes are on the crystal's structure and ground state.", "r²SCAN puts the magnetic metals Cr, Fe and Co too low in energy beside many of their compounds, so one that has been made can seem unstable, most of all where that element is among its competing phases.", "r²SCAN can give a metal moments that are too large, or that the real one lacks, and can choose the wrong order."], "caution": "Some of these results are doubtful; see the notes after them.", "values": {"log_moment_slope_with_log_volume": null, "hydrostatic_bulk_modulus_GPa": null}, "structure": {"cell": {"a": 11.295, "b": 3.819, "c": 8.528, "beta": 116.19}, "sites": [["Co", "2a", 0, 0, 0], ["Co", "2a", 0.0718, 0, 0.7607], ["Co", "2a", 0.1746, 0, 0.5193], ["Co", "2a", 0.4141, 0, 0.7548], ["Co", "2a", 0.8354, 0, 0.517], ["Pt", "2a", 0.2523, 0, 0.2719], ["Pt", "2a", 0.3373, 0, 0.0049], ["Pt", "2a", 0.504, 0, 0.5255], ["Pt", "2a", 0.5885, 0, 0.2692], ["Pt", "2a", 0.6544, 0, -0.004], ["Pt", "2a", 0.7564, 0, 0.7538], ["Pt", "2a", 0.9193, 0, 0.2638]], "relaxed_in": "r²SCAN", "starting_structure": "a calculated one from the Alexandria database"}, "ground_state": {"method": "r²SCAN", "program": "dft", "energy_above_hull_meV_per_atom": 44, "magnetic_order": "ferromagnetic"}, "notes_on_the_results": {"notes": ["Under pressure the cell's shape doesn't follow smoothly, so the numbers that follow may be far off, and don't count as results. With 2% less and more volume (steps of 0.02 in ln V), and the shape and atoms relaxed, in the same magnetic order, the pressure changes by +4.70 and −4.05 GPa, which is a bulk modulus of 219 GPa. Each 1% of volume changes a by 0.29%, b by 0.28% and c by 0.42%, and the angles too. The integral of the spin density's size, which is 1.18 μB per atom, changes by −0.48% when squeezed and by +0.10% when stretched, so d ln m/d ln V is 0.15. The net moment changes by −0.068 and +0.029 μB per formula unit.", "Its elastic constants didn't settle whether the structure is mechanically stable, and these results are for it with its symmetry kept."]}, "run_times": {"this_property": ["r²SCAN relaxation in a fixed cell, 9 runs (12 atoms, 525 k-points, spin-polarised): from 3.1 min (4 steps) to 7.7 min (9 steps) on 16 vCPUs (AMD EPYC), summing to 45 min."]}}